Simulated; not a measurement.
{"formula": "NiRh2ZnC", "space_group": "P4/mmm", "property": "optical response and colour of a metal", "method": {"name": "r²SCAN", "program": "dft", "known_error": "In our tests on 21 metals, its reflectance near 633 nm missed the measured one by 4 percentage points in the median, but by 19 to 28 in copper, TiN and AuAl₂, and in an earlier test by 38 in VN."}, "notes": ["The spectrum is that of independent particles, without local fields or spin–orbit coupling. The free electrons' damping isn't calculated, but taken as 0.1 eV. The transitions between bands are smeared by 0.1 eV, and their lifetimes, which would smooth peaks and dips, are left out.", "A reflectance is a flat surface's at normal incidence, and the colour is that of its mirror reflection in daylight. They and ε are means over polarisations. The film is free-standing and has that mean ε, and the sunlight is AM1.5G. The sphere is far smaller than the wavelength, and a value for a range is a mean over photon energy.", "The lowest plasmon is taken as the first energy at which ε₁ rises through zero with an ε₂ under 2, or under 5 if that zero is sharp. The strongest peak of energy loss can lie far higher. Over 8 eV ε₁ often grazes zero, so the plasmon can be many eV wide, and another zero could have counted. Its energy hasn't been tested against measurement."], "values": {"unscreened_plasma_energy_of_free_electrons_eV": 2.22, "least_unscreened_plasma_energy_over_polarisations_eV": 2.05, "polarisation_of_plasmon_and_onset": "along c", "lowest_plasmon_eV": 16.24, "interband_onset_eV": null, "reflectance_percent": {"450 nm": 51, "550 nm": 59, "633 nm": 60, "650 nm": 61}, "permittivity_at_633_nm": {"ε1": -4.3, "ε2": 25}, "interband_ε2": {"0.5 eV": 46, "0.75 eV": 48, "1 eV": 43, "1.25 eV": 46, "1.5 eV": 30, "2 eV": 24, "3 eV": 13, "5 eV": 9.9}, "plasmonic_quality_−ε1/ε2_at_633_nm": 0.17, "colour_CIELAB": {"L*": 81, "a*": 1, "b*": 7, "C*": 7}, "sunlight_absorbed_by_an_opaque_piece_percent": 41, "daylight_through_a_10_nm_film_percent": 24, "width_of_hyperbolic_range_eV": 0.0, "absorption_of_a_small_sphere_in_water_um2_per_um3": {"400 to 700 nm": 17, "700 to 1350 nm": 3.7}, "mean_interband_ε2_from_800_to_2500_nm": 44}, "structure": {"cell": {"a": 4.015, "c": 3.715}, "sites": [["Ni", "1a", 0, 0, 0], ["Rh", "2e", 0, 0.5, 0.5], ["Zn", "1c", 0.5, 0.5, 0], ["C", "1b", 0, 0, 0.5]], "relaxed_in": "r²SCAN", "starting_structure": "a calculated one from the Alexandria database"}, "ground_state": {"method": "r²SCAN", "program": "dft", "energy_above_hull_meV_per_atom": 52, "magnetic_order": "none"}, "notes_on_the_results": {"notes": ["The free electrons' plasma energy is 2.22 eV (2.0 across c and 2.5 along c). The plasmon is given for light polarised along c, where the crystal conducts best. That polarisation's ε₁ first rises through zero at 0.28 eV, but with an ε₂ of 45 that is too damped to count as a plasmon. The lowest zero that is sharp, or has little loss, is the plasmon at 16.24 eV.", "Up to 8 eV, the mean ε₂ of the transitions between bands has local peaks of 52 at 0.6 eV, 9.9 at 5.0 eV and 11 at 6.3 eV. For light polarised along c, the ε₂ of the transitions between bands is already over 1 at 0.3 eV, the lowest energy that is looked at, so no onset is given. A clear window, in which it stays under 1 just above the plasmon, is looked for only where the plasmon lies under 5 eV.", "At 633 nm, depending on the polarisation, it reflects 62% across c and 57% along c, a contrast of 5 points.", "Between 0.5 and 5 eV, a small sphere of it in water absorbs with its most prominent peak at 3.42 eV, where its cross-section for each volume is 44 μm² per μm³ and ε is −1.7 + 7.6i for the polarisation that absorbs most. The sphere's plasmon needs ε₁ near −3.5 and a small ε₂.", "From 1.26 eV to 1.80 eV, ε₁ is negative for one polarisation and positive for another, and that is the widest of several such stretches. But to count as hyperbolic it has to be larger in size than ε₂ in both, and no such range is 0.05 eV wide. Within that stretch it comes nearest at 1.56 eV, where ε is 9.8 + 31i across c and −11 + 28i along c."]}, "run_times": {"this_property": ["r²SCAN single point with independent-particle optics (5 atoms, 972 k-points, 70 bands, k·p interpolation between the k-points): 55 s on 4 vCPUs (AMD EPYC)."]}}